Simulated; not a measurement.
{"formula": "MgPd2PtO6", "space_group": "Cmmm", "property": "orbital make-up of the electronic states", "method": {"name": "r²SCAN, with Löwdin's projections of the states", "program": "our DFT code", "known_error": "In our tests on 61 crystals, our DFT code and VASP agreed within 0.05 eV on a centre and 1 point on a share nine times in ten, but another choice of orbitals often changes a share by 10 to 60% of itself, and typically moves a centre by 0.1 eV, or by 0.3 for an early metal's d and 0.7 for a metal's p."}, "notes": ["Our DFT code projects the states on free atoms' orbitals, made orthogonal by Löwdin's method, and our own script averages over energy, so counts and shares are approximate.", "A shell's centre is the mean energy of the middle 80% of its filled states, over all its element's atoms, and its marks are the means around their 10% and 90% points. Its count includes its share of the bonds, so a formally empty shell has one too.", "What a shell has below the lowest energy that is counted, as in the 2s bands of N, O and F, is left out, so its count can be short.", "Energies are from the valence-band top, and states are counted down to −12 eV. A shell may have gaps between its marks, so its centre is a mean and needn't be a level. Weight in a distant band can pull a mark far out, and the centre too.", "The shares of the highest filled and the lowest empty state are means over any states that are degenerate with them. Those within 0.3 eV can differ, since a flatter band nearby can outweigh that state.", "The rest of the states lies in shells that aren't named, such as most elements' outer s, or in no orbital, as between the atoms. Most metals' empty p shells aren't projected on, so their neighbours' counts and shares take in part of that weight.", "These states are calculated without spin–orbit coupling, which would split Pt 5d, and could mix or swap the make-up of the band edges."], "caution": "The crystal's structure or ground state is in some doubt; see the notes after the results.", "structure": {"cell": {"a": 7.094, "b": 9.887, "c": 3.153}, "sites": [["Mg", "2a", 0, 0, 0], ["Pd", "4f", 0.25, 0.25, 0.5], ["Pt", "2b", 0.5, 0, 0], ["O", "4j", 0, 0.149, 0.5], ["O", "8p", 0.2101, 0.3737, 0]], "relaxed_in": "r²SCAN", "starting_structure": "a calculated one from the Open Quantum Materials Database"}, "values": {"filled_shells": {"Pd 4d": {"electrons_per_atom": 8.0, "centre_eV": -4.55, "lower_mark_eV": -7.6, "upper_mark_eV": -2.0}, "Pt 5d": {"electrons_per_atom": 8.1, "centre_eV": -3.31, "lower_mark_eV": -7.6, "upper_mark_eV": -1.0}, "O 2p": {"electrons_per_atom": 4.9, "centre_eV": -4.69, "lower_mark_eV": -7.8, "upper_mark_eV": -1.8}}, "shares_within_0.3_eV_of_the_valence_band_top_percent": {"Pt 5d": 67, "O 2p": 16, "Pd 4d": 6, "the rest": 11}, "shares_within_0.3_eV_of_the_conduction_band_bottom_percent": {"Pd 4d": 42, "O 2p": 38, "Pt 5d": 9, "the rest": 10}, "shares_of_the_highest_filled_state_percent": {"Pt 5d": 78, "O 2p": 11, "the rest": 11}, "shares_of_the_lowest_empty_state_percent": {"Pd 4d": 50, "O 2p": 35, "Pt 5d": 4, "the rest": 11}}, "ground_state": {"method": "r²SCAN", "program": "our DFT code", "energy_above_hull_meV_per_atom": 39, "magnetic_order": "none"}, "notes_on_the_results": {"notes": ["The remaining notes are on the crystal's structure and ground state.", "In r²SCAN, a gap as narrow as this crystal's is often half the real one, or less."]}, "run_times": {"this_property": ["Our DFT code, r²SCAN single point with density of states (10 atoms, 396 k-points, 1,800-point k-mesh for the density of states): 13 s on 16 vCPUs (AMD EPYC)."]}}